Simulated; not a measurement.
{"formula": "Ti4ON3", "space_group": "Pm-3m", "property": "shifts of the vibrations at Γ with pressure", "method": {"name": "harmonic modes at Γ, from force constants by perturbation theory in r²SCAN, in cells with 2% less and more volume, with the shape and atoms relaxed", "program": "The DFT code, with our own scripts for the modes and their slopes", "known_error": "In our only test on a metal, Sb, the slope was nearly twice the measured one, while in 14 insulators without moments, half of 62 measured slopes, all under 10 cm⁻¹ per GPa, were met within 0.4."}, "notes": ["A Grüneisen parameter is −d ln ν/d ln V, and a slope is that times the frequency over the bulk modulus, both at zero pressure and 0 K.", "In our tests, two codes' Grüneisen parameters differed by up to 0.15 for lines above 170 cm⁻¹, and mostly by up to 0.4 for those from 90 to 150, and none under 90 was compared.", "The k-points can move a metal's low modes far: in our tests a denser mesh raised one by half in one metal, and made a large imaginary one real in another."], "caution": "Some of these results are doubtful; see the notes after them.", "values": {"highest_mode_slope_cm-1_per_GPa": 3.5, "highest_mode_gruneisen_parameter": 1.75, "least_gruneisen_parameter_of_modes_from_50_cm-1": 0.81, "modes": [{"frequency_cm-1": 186, "symmetry": "T1u", "allowed_in": "infrared", "gruneisen_parameter": 0.81, "slope_cm-1_per_GPa": 0.5, "kinetic_energy_and_motion": "Ti 87%"}, {"frequency_cm-1": 231, "symmetry": "T2u", "allowed_in": "neither Raman nor infrared", "gruneisen_parameter": 0.94, "slope_cm-1_per_GPa": 0.8, "kinetic_energy_and_motion": "Ti 90%"}, {"frequency_cm-1": 276, "symmetry": "T1u", "allowed_in": "infrared", "gruneisen_parameter": 1.39, "slope_cm-1_per_GPa": 1.4, "kinetic_energy_and_motion": "Ti 96%"}, {"frequency_cm-1": 469, "symmetry": "T1u", "allowed_in": "infrared", "gruneisen_parameter": 2.26, "slope_cm-1_per_GPa": 3.8, "kinetic_energy_and_motion": "O 82%, Ti 18%; stretches Ti–O"}, {"frequency_cm-1": 518, "symmetry": "T1u", "allowed_in": "infrared", "gruneisen_parameter": 2.08, "slope_cm-1_per_GPa": 3.8, "kinetic_energy_and_motion": "N 80%, Ti 19%; stretches Ti–N"}, {"frequency_cm-1": 532, "symmetry": "T2u", "allowed_in": "neither Raman nor infrared", "gruneisen_parameter": 1.96, "slope_cm-1_per_GPa": 3.7, "kinetic_energy_and_motion": "N 90%; stretches Ti–N"}, {"frequency_cm-1": 559, "symmetry": "T1u", "allowed_in": "infrared", "gruneisen_parameter": 1.75, "slope_cm-1_per_GPa": 3.5, "kinetic_energy_and_motion": "N 96%; stretches Ti–N"}], "bulk_modulus_GPa": 282}, "structure": {"cell": {"a": 4.238}, "sites": [["Ti", "1a", 0, 0, 0], ["Ti", "3c", 0, 0.5, 0.5], ["O", "1b", 0.5, 0.5, 0.5], ["N", "3d", 0.5, 0, 0]], "relaxed_in": "r²SCAN", "starting_structure": "an ordered model of a disordered alloy, made by putting other elements into a structure from the Materials Project or the Crystallography Open Database and relaxing it with the learned potential PET-OMat"}, "ground_state": {"method": "r²SCAN", "program": "dft", "energy_above_hull_meV_per_atom": 59, "magnetic_order": "none"}, "notes_on_the_results": {"notes": ["If it's really a metal, free electrons largely hide the infrared lines.", "A separate calculation of its harmonic spectrum, by frozen waves, found no imaginary mode at its own wavevectors."]}, "run_times": {"this_property": ["r²SCAN relaxation in a fixed cell, 3 runs (8 atoms, 1,372 k-points, 1 step): 7 s each on 4 vCPUs (AMD EPYC), summing to 21 s.", "r²SCAN DFPT Γ-point phonons with their ground state, 3 runs (8 atoms, 1,372 k-points): 2.1 to 2.4 min each on 16 vCPUs (AMD EPYC), summing to 6.9 min.", "Together these used 1.9 vCPU-hours."]}}